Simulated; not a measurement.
{"material": "amorphous SiO₂/largely crystalline HfO₂ with an oxide layer of 75% Y and 25% Ti", "family": "dipole layers between amorphous silica and largely crystalline hafnia", "design": {"dopant": "Ti", "codopant": "Y", "share": 75}, "added_cations_1e14_per_cm2": {"Ti": 1.81, "Y": 5.44}, "method": "Learned potentials made this structure. NEP89 quenched the two films, and PET-MAD relaxed them, and then, with every mass set to 25 u, melted the middle of the stack at 5000 K, held it at 3200 K for 4.5 ps, cooled it to 1400 K in 9 ps and then to 100 K, and relaxed it. r²SCAN at 500 eV (PAW, Γ point, dipole correction) then relaxed it for up to 12 steps, towards 0.12 eV/Å. Atoms tagged 0 stayed where the potentials put them, and those tagged 2 moved as one body. The undoped stacks' and crystalline oxides' values were calculated beforehand in the DFT code, with the same PAW files. A threshold shift is the vacuum step of a blank, which is the same stack with a layer of HfO₂, less this stack's.", "check_against_measurements": "This method missed its check: for six elements, differences between mean shifts were 0.32 V off, where 0.25 was allowed and predicting no change gives 0.44. That supports a large change's direction, and not its size. The other quantities are unchecked. Measured with Ti alone, in other stacks: about +0.25 V for 1 nm of its oxide (Maeng et al., Applied Physics Letters 96, 082905, 2010). Measured with Y alone, in other stacks: −0.14 V for 0.1 nm of its oxide, and −0.22 V for 0.7 nm (Zheng et al., IEEE Transactions on Electron Devices, 2022).", "limits": "There is no silicon channel, gate metal or fixed charge, and the layer was put at the interface by hand. The potentials have no explicit long-range electrostatics. PET-MAD's energies favour large dipoles more than r²SCAN's do, so it probably exaggerates differences between layers. The slab's free faces can set its gap. The melt's height is fixed by an assumed volume for each oxide, which the added thickness mostly repeats.", "note": "This is one small glass. Its step scatters from glass to glass by 0.6 to 1.2 V, depending on the layer, so only the mean of many is a prediction. A state's shares are as the DFT code divides it among the atoms, and another division would give other shares.", "zero_of_the_shifts": "The blank only adds HfO₂ to HfO₂, which should shift nothing, yet its vacuum step lies 0.26 ± 0.05 V from that of the stack with no layer, for an unknown cause. So the zero of these shifts is unsure by about that much, and those from the blank were mostly more negative than the measured ones. This layer's mean shift is negative from the blank and positive from the stack with no layer, so the calculation doesn't show which way it moves a threshold.", "threshold_shift_of_all_cells_V": {"mean": -0.217, "standard_error": 0.07, "cells": 128, "mean_from_the_stack_with_no_layer": 0.047}, "r2SCAN": {"vacuum_step_hafnia_less_silica_eV": -1.224, "slab_gap_eV": 3.65, "highest_filled_state_shares": {"Si": 0.0, "O": 0.95, "Hf": 0.05, "Y": 0.0, "Ti": 0.0}, "lowest_empty_state_shares": {"Si": 0.0, "O": 0.44, "Hf": 0.56, "Y": 0.0, "Ti": 0.0}, "threshold_shift_V": 0.064, "largest_force_left_eV_per_angstrom": 0.076, "dopants": {"Ti": {"effective_coordination_number": 4.31, "oxygen_bond_angstrom": 1.855, "share_of_its_oxygens_on_Si": 0.67, "share_of_its_oxygens_on_Hf": 0.11}, "Y": {"effective_coordination_number": 5.15, "oxygen_bond_angstrom": 2.272, "share_of_its_oxygens_on_Si": 0.43, "share_of_its_oxygens_on_Hf": 0.57}}, "Si_O_Si_bridges": 40, "oxygens_on_one_Si": 16, "O_O_bonds": 0}, "structure_from_the_learned_potentials": {"cell_angstrom": [10.5, 10.5, 30.0], "elements": "Si Si O O Si O Si O Si Si O O O O O O Si O O Si O O Si O O O O O Si O O O O Si O O Si Si O O Si O Si Si O O Si Si O O O O O O Si O O O O O O O Si O O Si O Si Si O O Si O O O O O O Hf O Hf O O O Hf O O O O O O O Hf O O Hf O O O Hf O Hf Hf Hf Hf O Hf O Hf Hf O Hf O O O O O Hf O O Hf Hf O O Hf Hf O O O O O O O O O Hf Hf O O O Hf O Hf Hf O Y Y O O O O O O O Ti Ti Y O Y O O Y O Y O", "tags": "010100001110000111011110010011111110011000011100010101100011100111101110222111122111211111221222111121221221211221212112212121111211122211211112111111111111111111111", "positions_angstrom": [[4.026, 0.804, 6.41], [7.762, 6.194, 15.621], [7.85, 9.579, 5.564], [8.022, 6.539, 10.001], [6.425, 9.243, 6.322], [7.815, 1.216, 8.778], [9.622, 6.257, 6.239], [5.628, 2.714, 9.057], [4.674, 10.403, 13.01], [2.768, 2.812, 10.984], [0.593, 5.766, 12.079], [0.784, 2.546, 5.719], [5.471, 4.987, 5.77], [0.204, 5.222, 5.539], [9.85, 6.064, 7.858], [4.937, 8.891, 13.516], [7.193, 2.486, 9.553], [1.888, 9.881, 9.777], [6.724, 6.075, 7.831], [7.154, 5.439, 9.246], [10.413, 4.328, 9.953], [3.433, 4.111, 10.291], [0.133, 4.257, 11.555], [9.876, 7.841, 5.892], [8.093, 5.905, 5.73], [3.506, 10.198, 11.871], [2.8, 4.302, 5.658], [1.184, 4.244, 7.732], [4.558, 8.523, 16.829], [7.437, 2.368, 13.612], [1.192, 6.48, 9.586], [2.31, 1.877, 9.732], [8.821, 0.214, 12.783], [4.726, 4.075, 9.337], [5.737, 5.156, 10.012], [3.598, 0.368, 7.944], [8.024, 10.09, 8.688], [0.763, 7.058, 11.063], [4.26, 0.973, 14.182], [4.524, 2.376, 6.254], [1.084, 0.961, 6.022], [5.212, 10.276, 5.938], [9.383, 9.387, 6.134], [8.245, 7.893, 10.889], [9.857, 7.852, 11.148], [3.776, 2.387, 12.13], [1.238, 4.073, 6.12], [2.177, 0.593, 8.732], [4.113, 4.438, 7.911], [5.892, 8.682, 17.842], [6.049, 7.687, 5.923], [7.32, 7.534, 14.867], [2.629, 0.649, 5.542], [8.062, 9.326, 10.108], [7.538, 1.196, 12.48], [6.734, 9.429, 7.924], [9.28, 9.691, 7.739], [1.032, 0.646, 7.61], [7.847, 3.948, 9.162], [1.405, 3.243, 11.83], [1.926, 8.035, 11.601], [10.432, 10.447, 5.441], [4.257, 4.004, 6.354], [7.451, 2.09, 11.093], [9.165, 6.453, 16.395], [10.286, 10.165, 13.43], [6.116, 0.41, 12.424], [0.467, 5.274, 8.752], [2.072, 9.65, 11.386], [3.391, 4.162, 14.235], [0.898, 10.402, 12.225], [6.55, 6.152, 6.237], [5.442, 9.803, 23.747], [7.908, 8.384, 22.404], [2.892, 9.927, 23.86], [3.404, 1.332, 18.384], [0.94, 4.68, 18.35], [0.175, 1.124, 21.886], [2.308, 3.105, 18.349], [10.415, 9.955, 23.903], [9.744, 1.38, 23.55], [0.194, 0.86, 14.551], [0.121, 8.274, 21.848], [9.103, 6.416, 20.126], [9.51, 4.718, 23.418], [3.719, 6.499, 19.931], [4.733, 7.459, 15.692], [1.11, 6.625, 20.135], [9.15, 2.828, 20.452], [0.239, 4.756, 21.833], [3.003, 6.584, 23.788], [7.932, 4.532, 22.234], [4.751, 4.69, 19.893], [0.507, 3.043, 23.697], [8.376, 6.41, 23.878], [6.663, 9.988, 22.177], [5.533, 3.284, 15.821], [3.691, 9.873, 16.599], [6.023, 3.233, 19.296], [2.355, 9.936, 18.452], [5.471, 1.328, 21.942], [4.921, 8.117, 19.694], [4.147, 8.266, 23.299], [1.836, 3.039, 22.171], [7.636, 10.1, 18.33], [2.659, 8.294, 21.884], [1.548, 9.99, 22.254], [2.399, 2.618, 16.363], [4.198, 1.08, 23.551], [10.144, 1.253, 19.81], [3.668, 3.039, 20.183], [9.569, 8.059, 23.455], [0.316, 6.47, 23.759], [5.428, 8.201, 21.669], [2.737, 4.832, 21.944], [8.716, 1.438, 18.25], [5.724, 1.77, 24.559], [10.032, 4.503, 19.871], [8.55, 8.23, 18.434], [8.594, 2.99, 24.259], [6.873, 6.358, 22.361], [2.126, 6.424, 18.36], [7.982, 0.9, 22.829], [3.604, 4.73, 18.055], [4.266, 4.967, 23.453], [7.852, 6.374, 18.456], [6.421, 10.2, 20.147], [3.539, 7.978, 18.041], [5.388, 4.96, 21.798], [3.423, 3.044, 23.622], [9.088, 10.026, 19.962], [0.777, 0.867, 17.943], [6.042, 1.036, 17.877], [5.495, 6.796, 23.735], [2.677, 1.176, 22.03], [1.63, 6.494, 22.19], [9.819, 0.978, 16.435], [1.138, 2.794, 20.054], [5.955, 4.323, 24.239], [3.907, 9.89, 19.79], [5.013, 1.36, 19.702], [6.32, 6.426, 19.765], [10.188, 8.24, 19.738], [6.784, 2.837, 23.32], [1.003, 8.296, 18.171], [0.364, 6.602, 14.995], [7.231, 3.081, 17.406], [8.895, 2.65, 15.877], [8.574, 4.525, 18.44], [6.72, 5.665, 16.788], [10.421, 8.693, 14.081], [9.394, 3.651, 12.334], [5.47, 5.729, 13.675], [1.204, 9.993, 20.163], [9.01, 3.58, 14.196], [6.051, 7.437, 13.563], [5.287, 3.404, 13.484], [7.224, 7.768, 12.121], [4.215, 5.335, 15.814], [8.486, 10.121, 16.479], [8.017, 5.022, 14.511], [1.878, 2.755, 14.182], [0.225, 4.235, 14.534], [4.368, 1.457, 16.286], [2.046, 6.312, 16.284]]}, "structure_after_r2SCAN": {"cell_angstrom": [10.5, 10.5, 30.0], "elements": "Si Si O O Si O Si O Si Si O O O O O O Si O O Si O O Si O O O O O Si O O O O Si O O Si Si O O Si O Si Si O O Si Si O O O O O O Si O O O O O O O Si O O Si O Si Si O O Si O O O O O O Hf O Hf O O O Hf O O O O O O O Hf O O Hf O O O Hf O Hf Hf Hf Hf O Hf O Hf Hf O Hf O O O O O Hf O O Hf Hf O O Hf Hf O O O O O O O O O Hf Hf O O O Hf O Hf Hf O Y Y O O O O O O O Ti Ti Y O Y O O Y O Y O", "tags": "010100001110000111011110010011111110011000011100010101100011100111101110222111122111211111221222111121221221211221212112212121111211122211211112111111111111111111111", "positions_angstrom": [[4.026, 0.804, 6.41], [7.746, 6.139, 15.531], [7.85, 9.579, 5.564], [8.047, 6.529, 9.983], [6.425, 9.243, 6.322], [7.815, 1.216, 8.778], [9.622, 6.257, 6.239], [5.628, 2.714, 9.057], [4.703, 10.355, 12.946], [2.785, 2.805, 10.949], [0.58, 5.755, 12.072], [0.784, 2.546, 5.719], [5.471, 4.987, 5.77], [0.204, 5.222, 5.539], [9.85, 6.064, 7.858], [4.946, 8.85, 13.475], [7.191, 2.489, 9.54], [1.892, 9.868, 9.759], [6.724, 6.075, 7.831], [7.164, 5.436, 9.236], [10.409, 4.328, 9.944], [3.439, 4.121, 10.283], [0.145, 4.24, 11.536], [9.876, 7.841, 5.892], [8.093, 5.905, 5.73], [3.565, 10.147, 11.786], [2.8, 4.302, 5.658], [1.184, 4.244, 7.732], [4.492, 8.464, 16.727], [7.468, 2.306, 13.6], [1.212, 6.467, 9.584], [2.293, 1.887, 9.708], [8.865, 0.198, 12.693], [4.734, 4.08, 9.332], [5.749, 5.154, 10.011], [3.598, 0.368, 7.944], [8.024, 10.09, 8.688], [0.773, 7.046, 11.052], [4.255, 0.916, 14.108], [4.524, 2.376, 6.254], [1.084, 0.961, 6.022], [5.212, 10.276, 5.938], [9.383, 9.387, 6.134], [8.264, 7.882, 10.862], [9.876, 7.852, 11.122], [3.809, 2.338, 12.057], [1.238, 4.073, 6.12], [2.177, 0.593, 8.732], [4.113, 4.438, 7.911], [5.82, 8.639, 17.742], [6.049, 7.687, 5.923], [7.296, 7.502, 14.822], [2.629, 0.649, 5.542], [8.068, 9.321, 10.105], [7.561, 1.167, 12.44], [6.734, 9.429, 7.924], [9.28, 9.691, 7.739], [1.032, 0.646, 7.61], [7.852, 3.944, 9.147], [1.431, 3.246, 11.804], [1.942, 8.015, 11.592], [10.432, 10.447, 5.441], [4.257, 4.004, 6.354], [7.417, 2.102, 11.087], [9.139, 6.398, 16.323], [10.305, 10.141, 13.368], [6.154, 0.362, 12.392], [0.467, 5.274, 8.752], [2.109, 9.623, 11.356], [3.401, 4.088, 14.137], [0.967, 10.402, 12.22], [6.55, 6.152, 6.237], [5.339, 9.739, 23.643], [7.804, 8.32, 22.301], [2.789, 9.863, 23.757], [3.365, 1.279, 18.292], [0.891, 4.612, 18.243], [0.079, 1.065, 21.788], [2.254, 3.042, 18.25], [10.312, 9.891, 23.8], [9.64, 1.316, 23.447], [0.183, 0.822, 14.505], [0.017, 8.2, 21.745], [9.028, 6.367, 20.022], [9.407, 4.654, 23.314], [3.635, 6.438, 19.833], [4.681, 7.385, 15.61], [1.024, 6.557, 20.019], [9.092, 2.78, 20.365], [0.14, 4.709, 21.736], [2.9, 6.52, 23.684], [7.828, 4.468, 22.13], [4.684, 4.63, 19.778], [0.404, 2.979, 23.593], [8.273, 6.346, 23.774], [6.56, 9.924, 22.074], [5.517, 3.228, 15.724], [3.623, 9.815, 16.502], [5.95, 3.172, 19.176], [2.294, 9.887, 18.35], [5.368, 1.264, 21.838], [4.845, 8.048, 19.586], [4.043, 8.203, 23.195], [1.733, 2.975, 22.068], [7.577, 10.047, 18.23], [2.556, 8.23, 21.781], [1.445, 9.926, 22.15], [2.402, 2.566, 16.27], [4.095, 1.016, 23.448], [10.077, 1.2, 19.715], [3.604, 2.988, 20.096], [9.466, 7.995, 23.352], [0.213, 6.406, 23.656], [5.326, 8.142, 21.566], [2.634, 4.768, 21.84], [8.658, 1.387, 18.161], [5.621, 1.707, 24.455], [9.975, 4.452, 19.766], [8.491, 8.178, 18.324], [8.491, 2.926, 24.156], [6.769, 6.295, 22.257], [2.061, 6.363, 18.254], [7.879, 0.836, 22.726], [3.547, 4.67, 17.951], [4.163, 4.904, 23.349], [7.796, 6.324, 18.356], [6.342, 10.14, 20.041], [3.481, 7.91, 17.937], [5.294, 4.891, 21.694], [3.32, 2.98, 23.518], [9.013, 9.973, 19.862], [0.74, 0.842, 17.846], [5.999, 0.98, 17.775], [5.392, 6.732, 23.631], [2.573, 1.112, 21.926], [1.527, 6.43, 22.086], [9.764, 0.933, 16.359], [1.072, 2.737, 19.953], [5.852, 4.259, 24.135], [3.823, 9.822, 19.692], [4.956, 1.302, 19.599], [6.238, 6.366, 19.648], [10.12, 8.19, 19.629], [6.681, 2.773, 23.216], [0.944, 8.246, 18.066], [0.336, 6.569, 14.9], [7.192, 3.034, 17.309], [8.898, 2.636, 15.828], [8.518, 4.472, 18.354], [6.69, 5.593, 16.677], [10.413, 8.665, 14.0], [9.402, 3.597, 12.282], [5.488, 5.675, 13.618], [1.12, 9.935, 20.06], [9.031, 3.538, 14.144], [6.056, 7.39, 13.5], [5.316, 3.371, 13.406], [7.25, 7.741, 12.098], [4.181, 5.264, 15.723], [8.418, 10.094, 16.379], [8.045, 5.01, 14.392], [1.893, 2.675, 14.106], [0.241, 4.171, 14.462], [4.356, 1.395, 16.202], [2.003, 6.256, 16.185]]}, "run_times": ["melt and quench of 2 cells with the learned potential PET-MAD, 64 runs (165 atoms): 2,120 to 9,281 s each on 4 vCPUs (AMD EPYC, Intel Xeon).", "r²SCAN relaxation, 128 runs (165 atoms): 113 to 1,138 s each on 16 vCPUs (AMD EPYC, Intel Xeon).", "HSE06 single point, 4 runs (165 atoms): 720 to 931 s each on 16 vCPUs (Intel Xeon)."]}